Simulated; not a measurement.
{"formula": "Rb2Ca2NpO6", "space_group": "C2/m", "property": "magnetic ground state among collinear orders", "method": {"name": "r²SCAN+U (U = 1 eV on Np)", "program": "dft", "known_error": "Our tests don't give its error for the magnetic order of a compound of Np or Pu, and it can choose the wrong order, or give one to a crystal that really has none."}, "notes": ["The moments are spins alone, and a site's is that within a sphere whose radius is about 0.4 of its atom's shortest bond.", "A label such as O1 counts that element's sites, in the structure's order.", "The values with spin–orbit coupling rest on a further run, with no atom moved and the spins started along c. All the others leave it out. A small change in an actinide's spin doesn't show that the coupling matters little.", "The moments on neptunium are the spins alone, without the orbital moment, which opposes the spin and is usually as large or larger. The real moments on neptunium, and their order, may be quite different, or they may vanish.", "With spin–orbit coupling a gap in r²SCAN+U is usually too narrow, so it needn't be nearer the real one than the gap without."], "caution": "Some of these results are doubtful; see the notes after them.", "values": {"magnetic_order": "ferromagnetic", "kind_of_order_is_decided_in_this_method": false, "net_moment_μB_per_formula_unit": 1.0, "magnetisation_T": 0.058, "site_moments_μB": {"Np": 1.07, "O1": -0.05, "O2": -0.05}, "with_spin_orbit": {"sizes_of_spin_moments_μB": {"Np": 0.98}, "net_spin_moment_μB_per_formula_unit": 0.94}, "without_it_on_the_same_k_points": {"sizes_of_spin_moments_μB": {"Np": 1.07}, "net_spin_moment_μB_per_formula_unit": 1.0}, "list_of_orders": [{"order": "spins opposed in none of the Np–Np pairs at 5.92 Å and all at 6.88 Å", "energy_meV_per_magnetic_atom": 0.0}, {"order": "parallel spins", "energy_meV_per_magnetic_atom": 0}, {"order": "spins opposed in half of the Np–Np pairs at 5.92 Å and none at 6.88 Å", "energy_meV_per_magnetic_atom": 0.2}, {"order": "spins opposed in half of the Np–Np pairs at 5.92 Å and all at 6.88 Å", "energy_meV_per_magnetic_atom": 0.3}, {"order": "spins opposed in all of the Np–Np pairs at 5.92 Å and none at 6.88 Å", "energy_meV_per_magnetic_atom": 0.3}]}, "structure": {"cell": {"a": 6.012, "b": 10.211, "c": 6.883, "beta": 107.99}, "sites": [["Rb", "4g", 0, 0.1741, 0], ["Ca", "4h", 0, 0.3358, 0.5], ["Np", "2c", 0, 0, 0.5], ["O", "4i", 0.2319, 0, 0.3307], ["O", "8j", 0.2043, 0.1514, 0.668]], "relaxed_in": "r²SCAN+U (U = 1 eV on Np)", "starting_structure": "a calculated one from the Alexandria database"}, "ground_state": {"method": "r²SCAN+U", "program": "dft", "energy_above_hull_meV_per_atom": 34}, "notes_on_the_results": {"notes": ["By their coarse meshes of k-points, the list's energies can be several meV off.", "The lowest orders that were compared lie within 1 meV per magnetic atom of each other, so in this method the crystal would order only below about 10 K, if at all, unless other pairs of spins couple more strongly.", "The magnetic order is undecided, since the lowest states are too close to rank with confidence. One of them has opposed spins and no net moment, and the values are for another.", "This is the lowest state found from seven collinear starts. The list's distances and energies, per Np, are from rougher runs with fewer k-points, on the structure relaxed from parallel spins. With the full k-points, and relaxed only where that promised a gain, the best other state lies within 0.1 meV per Np of it. The list leaves out further states, from +0.3 up.", "The electrons with a U may settle in several states, and this is the lowest that a search found in this cell."]}}